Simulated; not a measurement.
{"formula": "Ba2Ca3Mg2", "space_group": "Cmmm", "property": "plasma frequency and Fermi velocity", "method": {"name": "r²SCAN", "program": "The DFT code and BoltzTraP2 26.3.1", "known_error": "In our tests on 28 metals, its plasma frequencies missed the measured ones by 13% in the median and were mostly too high, most of all in the magnets Fe and FeSn, at 1.7 and 2.6 times the measured."}, "notes": ["BoltzTraP2 interpolated the bands from 500 irreducible k-points. The sums over the Fermi surface are at 300 K, without spin–orbit coupling. The plasma frequency is Drude's, unscreened. All electrons are taken to have one mean free path λ, which isn't calculated. Correlations that make electrons heavier are left out.", "These are the figures of the magnetic order that is given, and can change much with that order."], "structure": {"cell": {"a": 4.269, "b": 34.358, "c": 4.09}, "sites": [["Ba", "4i", 0, 0.1922, 0], ["Ca", "2c", 0.5, 0, 0.5], ["Ca", "4i", 0, 0.0729, 0], ["Mg", "4j", 0, 0.3774, 0.5]], "relaxed_in": "r²SCAN", "starting_structure": "a calculated one from the Alexandria database"}, "values": {"plasma_frequency_eV": 2.45, "rms_fermi_velocity_1e5_m_per_s": 3.07, "resistivity_times_mean_free_path_1e-16_ohm_m2": 29.4, "lowest_plasma_frequency_eV": 0.93, "highest_plasma_frequency_eV": 3.03, "resistivity_times_mean_free_path_along_best_axis_1e-16_ohm_m2": 20.3, "resistivity_times_mean_free_path_along_worst_axis_1e-16_ohm_m2": 130}, "ground_state": {"method": "r²SCAN", "program": "dft", "energy_above_hull_meV_per_atom": null, "magnetic_order": "antiferromagnetic"}, "notes_on_the_results": {"notes": ["The plasma frequency is 3.03 eV along a, 2.82 along c and 0.93 along b, with a root mean square of 2.45. On their own k-mesh, these sums have 1.05 states per eV and atom at the Fermi level.", "The resistivity times λ is 20.3 × 10⁻¹⁶ Ω m² along a, 22.1 along c and 130 along b, with a harmonic mean of 29.4.", "The remaining notes are on the crystal's structure and ground state.", "Each spin is spread over several atoms or lies between them. The spin density's absolute value adds up to 1.24 μB per formula unit, and the moments within atomic spheres, without their signs, to 0.20. The state that counts as parallel spins has a net moment of 0.35 μB per formula unit, though part of that state's own spin density is opposed, so that its absolute value adds up to 1.05. DFT often gives a metal weak moments that the real one lacks, so this one's may not be real."]}, "run_times": {"this_property": ["r²SCAN single point with band energies, 7 runs (14 atoms, 144 k-points, spin-polarised): from 83 s (bands at 207 k-points) to 3.0 min (bands at 320 k-points) on 16 vCPUs (Intel Xeon), summing to 14 min.", "BoltzTraP2, band interpolation and Boltzmann transport, 4 runs (14 atoms): from 7 s (24 bands, 207 irreducible k-points) to 10 s (24 bands, 500 irreducible k-points) on 16 vCPUs (AMD EPYC), summing to 33 s.", "Together these used 3.8 vCPU-hours."]}}